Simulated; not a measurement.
{"formula": "MgFeIr6", "space_group": "P4/mmm", "property": "altermagnetism and spin splitting", "method": {"name": "r²SCAN", "program": "dft", "known_error": "Its classing of a given order agreed with a second analysis for all 137 antiferromagnets in our tests, so it is as sure as the calculated order and structure."}, "notes": ["In the calculated order, spins are opposed in half of the Fe–Fe pairs at 3.84 Å and in all at 5.42 Å. The real crystal's pattern can be another.", "The values leave out spin–orbit coupling.", "The remaining notes are on the crystal's structure and ground state.", "r²SCAN puts the magnetic metals Cr, Fe and Co too low in energy beside many of their compounds, so one that has been made can seem unstable, most of all where that element is among its competing phases.", "r²SCAN can give a metal moments that are too large, or that the real one lacks, and can choose the wrong order."], "values": {"is_altermagnet": false, "largest_spin_moment_within_a_sphere_μB": 3.21}, "structure": {"cell": {"a": 3.835, "c": 7.681}, "sites": [["Mg", "1a", 0, 0, 0], ["Fe", "1b", 0, 0, 0.5], ["Ir", "1c", 0.5, 0.5, 0], ["Ir", "1d", 0.5, 0.5, 0.5], ["Ir", "4i", 0, 0.5, 0.2571]], "relaxed_in": "r²SCAN", "starting_structure": "a calculated one from the Alexandria database"}, "ground_state": {"method": "r²SCAN", "program": "dft", "energy_above_hull_meV_per_atom": 82, "magnetic_order": "antiferromagnetic"}, "notes_on_the_results": {"notes": ["It isn't an altermagnet, since a translation takes one spin's atoms to the other's, which makes the two spins' bands the same at every k-point. None of the orders that were searched is one."]}}